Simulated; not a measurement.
{"formula": "La2Ni5Pt5", "space_group": "Pmmm", "property": "electric field gradients and quadrupole couplings", "method": {"name": "r²SCAN", "program": "our DFT code", "known_error": "These runs use our DFT code's usual PAW data, as the ground state did."}, "notes": ["The gradients are for atoms at rest. Vzz is the tensor's principal value of largest size. A coupling is the size of eQVzz/h, for the isotope's tabulated quadrupole moment Q (Stone, IAEA, INDC(NDS)-0833, 2021). A site's number counts its element's sites in the structure's order.", "Spin–orbit coupling is left out, which can move the gradients at and beside Pt. In our tests it moved some heavy elements' by next to nothing, and Bi's in Bi₂Se₃ by over half.", "The gradients are those of the magnetic state, whose order, uneven filling of the orbitals or slight distortion can give a site a gradient or an asymmetry that the structure's symmetry forbids. Where it makes a site's atoms differ, the largest is given. An NQR line leaves out the hyperfine field of that order, which would split it.", "The remaining notes are on the crystal's structure and ground state.", "r²SCAN can give a metal moments that are too large, or that the real one lacks, and can choose the wrong order."], "caution": "The crystal's structure or ground state is in some doubt; see the notes after the results.", "structure": {"cell": {"a": 4.054, "b": 5.381, "c": 8.985}, "sites": [["La", "1a", 0, 0, 0], ["La", "1g", 0, 0.5, 0.5], ["Ni", "1d", 0.5, 0, 0.5], ["Ni", "2q", 0, 0, 0.3501], ["Ni", "2r", 0, 0.5, 0.168], ["Pt", "1f", 0.5, 0.5, 0], ["Pt", "4v", 0.5, 0.2481, 0.2593]], "relaxed_in": "r²SCAN", "starting_structure": "a guess, made by putting other elements into another crystal's structure, and relaxing or resizing it with learned potentials"}, "values": {"sites": {"La1": {"Vzz_1e21_V_per_m2": 9.22, "asymmetry": 0.06, "isotope": "139La", "quadrupole_coupling_size_MHz": 45.9, "highest_NQR_line_MHz": 9.83}, "La2": {"Vzz_1e21_V_per_m2": 7.08, "asymmetry": 0.47, "isotope": "139La", "quadrupole_coupling_size_MHz": 35.3, "highest_NQR_line_MHz": 7.38}, "Ni1": {"Vzz_1e21_V_per_m2": 1.15, "asymmetry": 0.63, "isotope": "61Ni", "quadrupole_coupling_size_MHz": 4.49, "highest_NQR_line_MHz": 2.39}, "Ni2": {"Vzz_1e21_V_per_m2": -1.24, "asymmetry": 0.71, "isotope": "61Ni", "quadrupole_coupling_size_MHz": 4.86, "highest_NQR_line_MHz": 2.63}, "Ni3": {"Vzz_1e21_V_per_m2": -0.99, "asymmetry": 0.05, "isotope": "61Ni", "quadrupole_coupling_size_MHz": 3.89, "highest_NQR_line_MHz": 1.94}, "Pt1": {"Vzz_1e21_V_per_m2": -22.5, "asymmetry": 0.63, "Vzz_axis": "along c"}, "Pt2": {"Vzz_1e21_V_per_m2": -26.8, "asymmetry": 0.6, "Vzz_axis": "at 31° to its shortest bond (to Ni)"}}}, "ground_state": {"method": "r²SCAN", "program": "our DFT code", "energy_above_hull_meV_per_atom": 2, "magnetic_order": "antiferromagnetic", "kind_of_order_is_decided_in_this_method": false}, "notes_on_the_results": {"notes": ["By Löwdin's projections in our DFT code, Pt1's d orbitals hold 9.00 electrons, and dxy + dx²−y² − (dxz + dyz)/2 − dz² is +0.13, with z along the axis of Vzz; Pt2's d orbitals hold 9.00 electrons, and dxy + dx²−y² − (dxz + dyz)/2 − dz² is +0.13, with z along the axis of Vzz. These counts move charge from anions to cations, so they compare only between sites with like neighbours, and to about 0.03 electron. A positive imbalance makes Vzz more positive, but uneven p orbitals, which aren't counted, often outweigh it.", "The gradient at Pt1 and Pt2 is what is left of large parts that cancel.", "The gradient at Ni1, Ni2 and Ni3 is less sure than the known error says. In our repeats of gradients over 0.3 × 10²¹ V/m² that passed our other checks, our DFT code's and VASP's sizes differed by over a quarter at 17 of 48 sites of Ni, against 4% of the sites of most other elements.", "At La1, La2, Ni1, Ni2 and Ni3, a coarser mesh of k-points may change the gradient by up to a quarter, or by 0.04 × 10²¹ V/m² where it is small.", "We haven't compared a gradient at Pt1 and Pt2 with measurement, so the known error doesn't cover it.", "The remaining notes are on the crystal's structure and ground state.", "The magnetic order is undecided, since the lowest states are too close to rank with confidence."]}, "run_times": {"this_property": ["Our DFT code, r²SCAN single point with electric field gradients (24 atoms, 480 k-points, spin-polarised): 8.3 min on 16 vCPUs (Intel Xeon).", "Our DFT code, r²SCAN single point with electric field gradients on a coarser k-mesh as a check (24 atoms, 216 k-points, spin-polarised): 7.3 min on 16 vCPUs (Intel Xeon).", "Our DFT code, r²SCAN single point (24 atoms, 216 k-points, spin-polarised): 4.4 min on 16 vCPUs (AMD EPYC).", "Together these used 5.3 vCPU-hours."]}}